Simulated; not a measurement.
{"formula": "Hg4CdTeSe4", "space_group": "I-4m2", "property": "band gap", "method": {"name": "HSE06, without phonons or spin–orbit coupling, but for the values that name the coupling", "program": "dft", "known_error": "In our tests HSE06 closed several narrow gaps, of up to 0.3 eV, and an optical one of 0.75 eV. A zero can also be false where the real crystal has a lower symmetry."}, "notes": ["The calculation keeps the crystal's symmetry, so it could miss a gap that needs orbitals or charges to order, or atoms to pair."], "caution": "The crystal's structure or ground state is in some doubt; see the notes after the results.", "values": {"band_gap_eV": 0.0, "band_gap_with_spin_orbit_eV": 0.0}, "structure": {"cell": {"a": 4.401, "c": 30.958}, "sites": [["Hg", "4e", 0, 0, 0.1942], ["Hg", "4e", 0, 0, 0.4037], ["Cd", "2a", 0, 0, 0], ["Te", "2c", 0, 0.5, 0.25], ["Se", "4f", 0, 0.5, 0.0476], ["Se", "4f", 0, 0.5, 0.6452]], "relaxed_in": "r²SCAN+rVV10", "starting_structure": "a calculated one, made by putting other elements into a structure from the Materials Project or the Crystallography Open Database and relaxing it with the learned potential PET-OMat"}, "ground_state": {"method": "r²SCAN+rVV10", "program": "dft", "energy_above_hull_meV_per_atom": 23, "band_gap_eV": 0.0, "band_gap_with_spin_orbit_eV": 0.0, "magnetic_order": "none"}, "notes_on_the_results": {"notes": ["The bands touch, cross or nearly do, so any gap is under 0.05 eV.", "The band edges aren't followed once the gap has closed, so how far the bands overlap or have crossed is unknown.", "When HSE06 is made self-consistent with spin–orbit coupling, any gap is still under 0.05 eV.", "The remaining notes are on the crystal's structure and ground state.", "The ground state's bands, in r²SCAN+rVV10, touch or overlap only slightly, and that functional can close a real gap."]}, "run_times": {"this_property": ["HSE06 single point with band energies (10 atoms, 49 k-points, bands at 1 k-point): 1.7 min on 16 vCPUs (Intel Xeon).", "HSE06+SOC single point with band energies (10 atoms, 49 k-points, bands at 1 k-point): 5.5 min on 32 vCPUs (AMD EPYC).", "Together these used 3.4 vCPU-hours."]}}